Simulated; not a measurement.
{"defect": "a vacancy of O", "place": "4.7 Å from the electrode's outer plane at interface 2, in the monoclinic HfO₂", "stack": "monoclinic HfO₂(010) between Mo(110) electrodes with 5.6 more O per nm²", "series": ["A vacancy of O (3-fold in the interior), in a stack of monoclinic HfO₂(010) between Mo(110) electrodes with 5.6 more O per nm², by its depth"], "model": "The clean cell has 255 atoms and an area of 107 Å², with sides of 10.6 and 10.2 Å. It repeats the electrode and the oxide with no vacuum, so it's a shorted capacitor with two interfaces, whose outer planes of metal are 21.5 Å apart. The electrode is 5 atomic planes of bcc Mo(110). It's strained by +2.5% and −1.0% in the plane, to fit the oxide, which has r²SCAN's lattice. The oxide has 6 O atoms beyond its formula for each interface. From interface 1 to 2, its planes of 8 cations have 14, 16, 16, 16, 16, 16, 16 and 14 O atoms before, between and after them. The learned potential PET-MAD annealed its faces from 2200 K, with springs that kept the electrode whole and the layers from mixing. r²SCAN took the lowest of 3 such stacks, tried 14 local disturbances on it (none of the last round lowered it by over 0.06 eV), and relaxed its atoms and period. It is one model, and a real interface has many structures.", "method": "Plane-wave PAW DFT, with waves that fade out about a cutoff of 510 eV and end at 561, a shifted 2×2×1 k-mesh and 0.2 eV of Gaussian smearing, extrapolated to none. The meta-GGA r²SCAN and the screened hybrid HSE06 each relaxed all the atoms, and the meta-GGA LAK is a single point on r²SCAN's structures. Each functional's last run had a search for lower electronic states, and a free spin unless a note says otherwise. A hybrid gives the oxide the widest gap of these, and is the least suited to the metal. The learned potential PET-MAD relaxed 9 starts at this site. r²SCAN relaxed 1 of the resulting forms and the unrelaxed site, and then the lowest with its ions moved as for a higher and a lower charge. HSE06 began from r²SCAN's lowest, from any near rival of another charge, from the unrelaxed site, and with those moves if a level lay near the Fermi level. Before r²SCAN's lowest form was chosen, another learned potential relaxed 64 distortions of the best so far, which gave no new form to try. The lattice is the clean stack's. Every formation energy includes r²SCAN's step to a 4×4×1 mesh, which is +0.01 eV. The oxide's band edges are its bulk's in the same functional, lined up by the potential at its inner atoms. The cell is neutral, so any charge on the defect comes from the electrodes, whose Fermi level sets it. Every value is for this cell's 9.4 × 10¹³ defects per cm², with no correction to a lone defect. Inside the oxide that density favours smaller charges, lowers a positive defect's levels and raises a negative one's. No value has vibrations or temperature.", "known_errors": "Against 10 measured barriers for electrons, in stacks with stoichiometric interfaces, HSE06 was 1.34 eV off on average (42% of their size), mostly too low. That failed our check, as it did no better between like cases than predicting no change. Against 8 measured barriers for electrons, in stacks with oxidised interfaces, HSE06 was 0.80 eV off on average (25% of their size), mostly too low. That failed our check, as it did no better between like cases than predicting no change. A defect's shift of the barrier had the measured sign in 9 of 9 cases in HSE06, as a median over sites, though 7 of those medians were under 0.1 eV. No formation energy or size of a shift was checked. Where this model's barriers differ from a real gate's, a defect inside the oxide can take another charge there, and its energy differs by about its charge times that. In r²SCAN, doubling the cell's area (at one k-point) lowered the formation energies of charged defects inside the oxide by 0.07 to 0.21 eV in HfO₂ (four cases, averaging 3.5% of their mean size) and by 0.4 to 0.5 eV in SiO₂ (three, 23%). It moved two in amorphous Al₂O₃ by −0.1 and +0.7 eV, the second of which had rebuilt the small cell's glass, and two at an interface by up to 0.06 eV. A harder search, from other random starts, agreed within 0.02 eV in 22 of 23 sampled cases, and lowered one O vacancy in a glass by 1.4 eV (23%). Both used only PET-MAD. Further starts from another learned potential lowered 5 of 50 cases by over 0.1 eV, by a median of 0.4 eV (19%) and up to 4.8, and the method says whether this case had those. No search annealed, so a lower form can still be missed, above all in a glass.", "conventions": "A formation energy exchanges atoms with O₂ molecules. Edges and peaks count from the Fermi level, and the near atoms' places from the defect, with z rising through the oxide from interface 1 to 2. The barrier runs from the Fermi level to the oxide's conduction edge, and HSE06's is for its own relaxed stack. The bands' shift fades towards a far electrode because the two are shorted. A peak is one in the density of Kohn–Sham states on the oxide's atoms near the defect, between −5 and +2.8 eV, and isn't a charge transition level. An orbital of both spins that lay wholly on those atoms would count as two states. The defect's charge state counts from the clean site, and is inferred from the count of electrons, the spin and the electrode's gain of Bader electrons, where those agree. Other charge states are given if they were found within 0.7 eV in r²SCAN, or 0.35 in HSE06. The electrode's gain is a tenth to four fifths of the charge, since the oxide's polarisation offsets part of it, and its outer layer can take part. The energy of moving this site's O atom elsewhere is the vacancy's formation energy plus that of the O in its new place, in a separate cell with r²SCAN's structure, so the two don't interact. A negative scavenging energy means that the electrode's interior would take it. An O that is added at the interface often takes another's site and pushes that one along it or into the oxide, so its energy depends on this model's structure.", "the_site_in_the_clean_stack_in_r²SCAN": [{"atom": "O215", "bonds_angstrom": ["Hf 2.06", "Hf 2.07", "Hf 2.13"], "bader_charge": -1.34}], "formation_energy_eV": {"HSE06": 6.41, "LAK": 6.63, "r²SCAN": 6.66}, "inferred_charge_state": {"HSE06": "+1", "LAK": "+1", "r²SCAN": "+1"}, "other_charge_states_found_eV_higher": {"HSE06": {"0": 0.11}, "LAK": {"+2": 0.53, "0": 0.1}, "r²SCAN": {"+2": 0.38, "0": 0.13}}, "scavenging_energies_eV": {"between the electrode's inner atoms": {"HSE06": 5.9, "LAK": 5.96, "r²SCAN": 5.8}}, "moving_its_O_to_the_nearer_interface_eV": {"HSE06": 2.64, "LAK": 2.83, "r²SCAN": 2.67}, "electron_barrier_of_the_clean_interface_eV": {"HSE06": 1.55, "LAK": 1.36, "r²SCAN": 1.21}, "agreement_of_the_functionals": {"formation_energy": "the same sign in all, with a spread of 0.25 eV, or 4% of its mean size"}, "relaxed_structure": {"HSE06": {"bonds_angstrom": {"Hf207": {"O191": 2.03, "O192": 2.08, "O219": 2.09, "O202": 2.1, "O197": 2.19, "O222": 2.2}, "Hf231": {"O239": 1.98, "O253": 2.01, "O227": 2.14, "O220": 2.17, "O217": 2.2, "O242": 2.22}, "Hf210": {"O226": 2.03, "O202": 2.03, "O198": 2.08, "O220": 2.14, "O216": 2.19, "O194": 2.23}}, "distances_across_the_vacancy_angstrom": {"Hf207–Hf210": {"now": 3.42, "clean": 3.28}, "Hf231–Hf210": {"now": 3.6, "clean": 3.42}, "Hf207–Hf231": {"now": 4.21, "clean": 3.97}}, "largest_move_of_a_host_atom_angstrom": {"within 5 Å": 0.2, "beyond": 0.06}, "near_atoms_angstrom": {"Hf207": [0.01, -1.83, -1.15], "Hf210": [1.81, 1.04, -0.69], "Hf231": [-0.89, 1.15, 1.69], "O220": [0.56, 2.27, 0.53], "O202": [1.68, -0.7, -1.73], "O227": [-2.44, 0.02, 0.74], "O226": [2.57, -0.02, 0.86], "O191": [-0.94, -0.67, -2.51], "O239": [-0.91, -0.58, 2.65], "O219": [-1.29, -2.56, 0.31], "O194": [0.38, 1.91, -2.16], "O222": [1.33, -2.63, 0.43], "O217": [-2.08, 2.47, 0.38], "Hf205": [-0.82, 3.32, -1.08], "Hf235": [-2.57, -1.67, 1.97], "O199": [-2.28, 1.91, -2.11], "O242": [0.7, 1.82, 3.1], "O216": [3.2, 2.37, 0.36], "O192": [1.22, -3.16, -2.2], "O197": [-1.43, -3.14, -2.16], "O198": [3.03, 1.91, -2.14], "O253": [-2.23, 1.98, 2.93]}}, "r²SCAN": {"bonds_angstrom": {"Hf207": {"O191": 2.02, "O219": 2.09, "O192": 2.09, "O202": 2.1, "O222": 2.19, "O197": 2.19}, "Hf231": {"O239": 1.99, "O253": 2.01, "O227": 2.14, "O220": 2.17, "O242": 2.21, "O217": 2.21}, "Hf210": {"O226": 2.02, "O202": 2.03, "O198": 2.08, "O220": 2.14, "O216": 2.19, "O194": 2.23}}, "distances_across_the_vacancy_angstrom": {"Hf207–Hf210": {"now": 3.42, "clean": 3.29}, "Hf231–Hf210": {"now": 3.58, "clean": 3.41}, "Hf207–Hf231": {"now": 4.2, "clean": 3.96}}, "largest_move_of_a_host_atom_angstrom": {"within 5 Å": 0.22, "beyond": 0.06}}}, "other_minima_without_the_electronic_search": {"HSE06": [{"eV_higher": 0.11}, {"eV_higher": 0.36}], "r²SCAN": [{"eV_higher": 0.13}, {"eV_higher": 0.38}]}, "electrons": {"HSE06": {"oxide_edges_nearest_the_defect_in_the_clean_stack_eV": {"valence": -4.11, "conduction": 1.57}, "those_edges_as_the_layer_of_defects_shifts_them_eV": {"valence": -4.29, "conduction": 1.39}, "peaks_that_it_adds_in_that_gap": [{"eV": -1.2, "state": "filled", "states_on_the_near_atoms": 0.8, "mostly_on": ["Hf207", "Hf210", "Hf231"]}, {"eV": 0.85, "state": "empty", "states_on_the_near_atoms": 0.8, "mostly_on": ["Hf207", "Hf210", "Hf231"]}], "bader_electrons_gained_by_the_electrode": 0.4, "bader_charges": {"Hf207": 2.52, "Hf231": 2.62, "Hf210": 2.48}, "their_changes_from_the_clean_stack": {"Hf207": -0.25, "Hf231": -0.13, "Hf210": -0.29}, "spin_on_the_near_atoms_muB": 0.87, "shift_of_the_oxide's_bands_eV_by_distance_from_that_interface": {"5 Å": -0.18, "9 Å": -0.21, "12 Å": -0.16, "15 Å": -0.11, "17 Å": -0.05}}, "LAK": {"oxide_edges_nearest_the_defect_in_the_clean_stack_eV": {"valence": -3.43, "conduction": 1.38}, "those_edges_as_the_layer_of_defects_shifts_them_eV": {"valence": -3.6, "conduction": 1.2}, "peaks_that_it_adds_in_that_gap": [{"eV": -1.05, "state": "filled", "states_on_the_near_atoms": 0.8, "mostly_on": ["Hf207", "Hf210", "Hf231"]}, {"eV": 0.58, "state": "empty", "states_on_the_near_atoms": 0.8, "mostly_on": ["Hf207", "Hf210", "Hf231"]}], "bader_electrons_gained_by_the_electrode": 0.4, "bader_charges": {"Hf207": 2.5, "Hf231": 2.61, "Hf210": 2.49}, "their_changes_from_the_clean_stack": {"Hf207": -0.27, "Hf231": -0.15, "Hf210": -0.29}, "spin_on_the_near_atoms_muB": 0.87, "shift_of_the_oxide's_bands_eV_by_distance_from_that_interface": {"5 Å": -0.18, "9 Å": -0.21, "12 Å": -0.16, "15 Å": -0.11, "17 Å": -0.05}}, "r²SCAN": {"oxide_edges_nearest_the_defect_in_the_clean_stack_eV": {"valence": -3.36, "conduction": 1.23}, "those_edges_as_the_layer_of_defects_shifts_them_eV": {"valence": -3.52, "conduction": 1.06}, "peaks_that_it_adds_in_that_gap": [{"eV": -0.91, "state": "filled", "states_on_the_near_atoms": 0.8, "mostly_on": ["Hf207", "Hf210", "Hf231"]}, {"eV": 0.56, "state": "empty", "states_on_the_near_atoms": 0.8, "mostly_on": ["Hf207", "Hf210", "Hf231"]}], "bader_electrons_gained_by_the_electrode": 0.38, "bader_charges": {"Hf207": 2.47, "Hf231": 2.56, "Hf210": 2.44}, "their_changes_from_the_clean_stack": {"Hf207": -0.26, "Hf231": -0.15, "Hf210": -0.28}, "spin_on_the_near_atoms_muB": 0.86, "shift_of_the_oxide's_bands_eV_by_distance_from_that_interface": {"5 Å": -0.17, "9 Å": -0.2, "12 Å": -0.15, "15 Å": -0.1, "17 Å": -0.05}}}, "run_times": ["search of the defect's forms with the learned potential PET-MAD, 3 runs (254 to 256 atoms): 199 to 264 s each on 16 vCPUs (AMD EPYC, Intel Xeon).", "relaxation with r²SCAN, 16 runs (255 to 256 atoms): 154 to 1,318 s each on 16 vCPUs (AMD EPYC, Intel Xeon).", "single point with r²SCAN, 9 runs (254 to 256 atoms): 266 to 1,830 s each on 32 vCPUs (AMD EPYC).", "relaxation with r²SCAN, 4 runs (254 atoms): 662 to 1,394 s each on 32 vCPUs (AMD EPYC).", "relaxations with a learned potential, and not DFT, 3 runs (254 to 256 atoms): 11 to 15 s each on one shared H100.", "single point with r²SCAN (254 atoms): 82 s on one H200.", "single point with HSE06, 2 runs (255 to 256 atoms): 253 to 310 s each on one H100.", "relaxation with HSE06, 7 runs (254 to 255 atoms): 40 to 106 s each on one H200.", "single point with HSE06, 4 runs (254 to 256 atoms): 215 to 325 s each on one H200.", "single point with LAK, 6 runs (254 to 256 atoms): 1,452 to 2,311 s each on 32 vCPUs (AMD EPYC, Intel Xeon).", "survey of an interstitial's places with the learned potential PET-MAD, 2 runs (256 atoms): 97 to 112 s each on 16 vCPUs (Intel Xeon).", "single point with PBEsol, 3 runs (255 to 256 atoms): 464 to 727 s each on 32 vCPUs (AMD EPYC)."]}